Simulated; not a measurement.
{"series": "cyclo[CCCH2CH2CCH(O)CH2CH2]*, on the clean faces of conductors", "what_changes": "the face", "about": "These values are gathered from the members' own records, and the series may have further members that aren't given here. A pair of members is compared in the methods that have both. The methods disagree on it if two put it in opposite orders, each by more than any stated margin, and it's otherwise too close to tell if one is within that margin. Signs are counted likewise. A percentage is null where the mean size is within the margin. Agreement between methods doesn't show that they're right.", "quantities": [{"quantity": "the energy of H2O(g) + 8 CH4(g) → cyclo[CCCH2CH2CCH(O)CH2CH2]* + 12.5 H2(g), in eV", "methods_and_checks": ["Plane-wave PAW DFT. rev-vdW-DF2 made the structures and vibrations, from starts that learned potentials proposed, and r²SCAN+rVV10, optB88-vdW and RPBE are single points on those structures. optB88-vdW is close kin to rev-vdW-DF2, so their agreement shows little, and RPBE has no dispersion, so it binds large fragments too weakly. A star marks what is adsorbed. Each fragment is alone in its cell on a clean face, where a film that grows is crowded and rough. Energies are electronic, with no zero-point energy unless they say so. Against 9 binding energies of H, O and small molecules on Ru, Rh and Ir, derived from measurements, the mean absolute error was 0.33 eV (29% of the mean size) in rev-vdW-DF2, 0.49 (43%) in r²SCAN+rVV10, 0.33 (29%) in optB88-vdW and 0.29 (25%) in RPBE. In rev-vdW-DF2, all of them were too strong. RPBE's error is mostly that of NH₃ and two alkanes, which it binds too weakly or not at all. In rev-vdW-DF2, 7 differences between them of over 0.2 eV (0.61 on average) were 25% off, and 100% had the right sign. So rev-vdW-DF2 missed our pass mark (0.2 eV and 25%, with differences under 50% off and 85% right in sign). Trends between faces are barely tested. No measured case had a halogen, a precursor or a large ligand, or was on Mo or a compound."], "members": [{"member": "Ir(100)", "rev-vdW-DF2": 6.08, "r²SCAN+rVV10": 6.64, "optB88-vdW": 6.18, "RPBE": 9.58}, {"member": "Ir(211)", "rev-vdW-DF2": 6.64, "r²SCAN+rVV10": 7.24, "optB88-vdW": 6.81, "RPBE": 10.31}], "agreement": {"margin": 0.05, "all methods but RPBE": {"on_each_member's_sign": {"agree": 2, "disagree": 0}, "on_each_pair's_order": {"agree": 1, "disagree": 0}}, "all methods": {"on_each_member's_sign": {"agree": 2, "disagree": 0}, "on_each_pair's_order": {"agree": 1, "disagree": 0}}, "r²SCAN+rVV10 against rev-vdW-DF2": {"on_each_member's_sign": {"agree": 2, "disagree": 0}, "on_each_pair's_order": {"agree": 1, "disagree": 0}, "mean_difference": 0.58, "mean_absolute_difference_as_percent_of_the_mean_size": 9.1, "mean_absolute_difference_in_changes_between_members_as_percent_of_their_mean_size": 7.1}, "optB88-vdW against rev-vdW-DF2": {"on_each_member's_sign": {"agree": 2, "disagree": 0}, "on_each_pair's_order": {"agree": 1, "disagree": 0}, "mean_difference": 0.135, "mean_absolute_difference_as_percent_of_the_mean_size": 2.1, "mean_absolute_difference_in_changes_between_members_as_percent_of_their_mean_size": 12.5}, "RPBE against rev-vdW-DF2": {"on_each_member's_sign": {"agree": 2, "disagree": 0}, "on_each_pair's_order": {"agree": 1, "disagree": 0}, "mean_difference": 3.59, "mean_absolute_difference_as_percent_of_the_mean_size": 56.4, "mean_absolute_difference_in_changes_between_members_as_percent_of_their_mean_size": 30.4}}}]}